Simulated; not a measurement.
{"formula": "TlAg2CdCl8", "space_group": "P2/m", "property": "effective masses", "method": {"name": "r²SCAN+rVV10 without spin–orbit coupling or phonons, as the bare bands' conductivity masses, averaged over each edge's carriers at 300 K", "program": "The DFT code and BoltzTraP2 26.3.1"}, "notes": ["A carrier's mass is the harmonic mean over directions.", "The distance to the next band is the least at one k-point, among the states within 0.1 eV of the edge.", "The moments are held in their order, which a real crystal may have lost at 300 K. Another order, even of nearly the same energy, can halve or double a heavy mass.", "Values are capped at 50 mₑ. A heavier mass is only rough, and the interpolation's noise can make it far too light.", "The remaining notes are on the crystal's structure and ground state.", "r²SCAN+rVV10 can choose the wrong magnetic order, or give one to a crystal that really has none."], "caution": "Some of these results are doubtful; see the notes after them.", "structure": {"cell": {"a": 6.074, "b": 7.645, "c": 6.457, "beta": 94.46}, "sites": [["Tl", "1a", 0, 0, 0], ["Ag", "2l", 0.5, 0.2555, 0.5], ["Cd", "1b", 0, 0.5, 0], ["Cl", "2m", 0.2675, 0, 0.3514], ["Cl", "2n", 0.2567, 0.5, 0.3498], ["Cl", "4o", 0.2337, 0.2469, 0.8526]], "relaxed_in": "r²SCAN+rVV10", "starting_structure": "a calculated one from the Alexandria database"}, "values": {"electron_mass_mₑ": 4.7, "electron_masses_by_direction_mₑ": {"along b": 1.6, "at 4° from [101]": "over 50", "along [10−1]": "over 50"}, "electron_density_of_states_mass_mₑ": 10, "effective_density_of_conduction_states_at_300_K_per_cm3": 8.1e+20, "distance_to_the_next_conduction_band_of_its_spin_eV": 0.91, "hole_mass_mₑ": 6.4, "hole_masses_by_direction_mₑ": {"along b": 3.2, "at 4° from [101]": 7.4, "at 8° from [10−1]": 43}, "hole_density_of_states_mass_mₑ": 9.7, "effective_density_of_valence_states_at_300_K_per_cm3": 7.6e+20, "distance_to_the_next_valence_band_of_its_spin_eV": 0.04}, "ground_state": {"method": "r²SCAN+rVV10", "program": "dft", "energy_above_hull_meV_per_atom": 21, "magnetic_order": "antiferromagnetic"}, "notes_on_the_results": {"notes": ["Electrons: 1.60 mₑ along b, 86 at 4° from [101] and 200 along [10−1], with a harmonic mean of 4.66. Their density-of-states mass, with all bands and valleys, is 10.1 mₑ. At the edge's own wavevector, the next band of its spin lies 1.62 eV higher. Among the states within 0.1 eV of the edge, that vertical distance falls to about 0.91 eV.", "The gap of these bands, 0.28 eV, is well under HSE06's, 0.60, so their edges may be other states than the real ones, or have other shapes.", "The magnetic cell is twice as large as the crystal's primitive cell. That folds the bands, so the next band can be the same one, brought from another wavevector.", "The remaining notes are on the crystal's structure and ground state.", "The crystal's strongest bonds, judged by their lengths, formed layers before its relaxation, and now form a three-dimensional network.", "In r²SCAN+rVV10, a gap as narrow as this crystal's is often half the real one, or less."], "on_the_method": {"known_error": "We have no test on magnets or on bands as narrow as its electrons' and holes', whose masses depend strongly on the functional, and whose real carriers often hop as small polarons."}}, "run_times": {"this_property": ["r²SCAN+rVV10 single point with band energies, 6 runs (24 atoms, 200 k-points, spin-polarised): from 51 s (bands at 1 k-point) to 3.7 min (bands at 320 k-points) on 16 vCPUs, summing to 11 min.", "BoltzTraP2, band interpolation and Boltzmann transport (24 atoms, 10 bands, 489 irreducible k-points): 5 s on 4 vCPUs (AMD EPYC).", "Together these used 3.0 vCPU-hours."]}}